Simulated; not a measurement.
{"what": "The least recoil energy that knocks TiO off a surface, as in sputtering and in the ion step of plasma atomic layer etching", "surface": "bare TiN(100), then modified (N replaced by 2 O: 1 in the cell, or 1.4 per nm²)", "kick": "It's given to the group TiO, led by its Ti, along the outward normal. All its atoms get the same velocity, whereas a real collision usually hits one. Of a recoil of the Ti alone, only 75% would be the motion of the group as a whole, so its threshold could be quite different.", "series": "Other records change the material, its ending, the modifier, its coverage, the kicked atoms or the angle.", "method": "Born–Oppenheimer molecular dynamics in plane-wave PAW DFT, with r²SCAN in VASP, a cutoff of 400 eV and no dipole correction. It has a shifted 2×2 mesh, Gaussian smearing of 0.2 eV, whose free energy it follows, and the PAW files N, O and Ti_pv.", "search": "The kicked atoms are given one common velocity, and the rest start still, at 0 K. Velocity Verlet moves them on VASP's forces, with no thermostat and a time step that keeps each move under about 0.1 Å. As bonds stretch, the electrons are solved again from spin-polarised starts, and a lower state is taken. A trial near the threshold then goes back to about where that state became the lower. The energy that it still gains is added to the outward motion of the kicked atoms and their ligands. A trial ends once the leading atom has turned back, or has come clear, with whatever it carries, by 2.5 Å more than the covalent radii's sum and at least 4 Å, or by 0.8 Å less once it's over the whole slab and pulled by under 0.2 eV/Å. One that does neither in 1.6 ps or 700 steps, or that nears the slab's next image, counts as not leaving. One that is clear counts as leaving if it has energy to spare. That is its kinetic energy along the normal, less the binding that remains and the numerical drift of the total energy, of which a hot molecule, or one with atoms that weren't kicked, is charged only its rise's share. The binding comes from the slab and the fragment calculated apart, each neutral and as it stands. Kicks are tried until one that takes it off and one that doesn't lie within 6%. That assumes that a stronger kick never does less, which can fail where the atom runs into others or can take them with it. Where that seemed likely, a weaker kick was tried too.", "limits": "This is one site and one direction, and counts only the first flight. What leaves is taken to be neutral, and the electrons stay in their lowest state that was found. Their total spin is free to change, which a real flight may be too quick for, and would then cost more. There are no vibrations, which would spread the threshold, and no spin–orbit coupling, which would lower it for a heavy open-shell atom. It isn't the ion energy at which sputtering begins, since an ion passes on only part of its energy, and that has to be turned outwards.", "check_against_measurements": "Three thresholds in r²SCAN were checked against electron-beam damage. A threshold's largest part is the energy to free an atom, which was checked by 24 elements' cohesive energies, without zero-point or spin–orbit terms. In r²SCAN those are a mean of 0.36 eV (6%) off, and the differences between elements 0.51 eV (25%), of which 94% have the right sign. The three thresholds meet the marks that were set beforehand, and those differences miss theirs, of 20%. Neither check has a surface of this sort, so it's unchecked.", "slab": "Ti₃₂N₃₁O₂, over 71 Å². The slab was cut from the bulk crystal, with 4 atomic layers. The lowest 2 are held at the bulk's places. The modified layer is the lowest, in r²SCAN+rVV10 in our DFT code, of those that learned potentials proposed after 5,411 trial structures. A plasma leaves a layer that is less ordered, and often thicker. Its lattice is r²SCAN+rVV10's, from our DFT code. Its free atoms were relaxed in r²SCAN in VASP, to a largest force of 0.03 eV/Å.", "threshold_in_r²SCAN": {"eV": 7.31, "between_eV": [7.118, 7.51], "found": "as the middle of those two kicks, to within 2.7%", "the_Ti_leaves_just_above_it_as": "TiO", "ratio_to_the_frozen_removal_energy": 0.99}, "the_kicked_atoms": {"about": "In r²SCAN, before the kick. Bonds are judged by distance, up to 1.25 times the covalent radii's sum, but none is counted between a compound's cations, and only one for an H on a non-metal. Bader's charges scatter by about 0.1 e between like atoms.", "kicked_mass_Da": 63.9, "depth_of_the_Ti_under_the_highest_atom_Å": 1.65, "bonds_to_the_rest_Å": {"Ti–N": [2.14, 2.17, 2.17, 2.64], "Ti–O": [2.21]}, "bonds_within_the_group_Å": {"Ti–O": [1.66]}, "Bader_charges_e": {"the_kicked_Ti": 1.96, "the_whole_group": 1.01, "mean_of_the_atoms_that_hold_it": {"N": -1.7, "O": -1.39}}}, "frozen_removal_energy": {"about": "The energy to take the kicked atoms far away with every atom frozen, theirs and the slab's, as single points on the r²SCAN structure. The slab and the free atoms are each neutral, and each the lowest that a few starting spins led to. The other methods start from r²SCAN's electronic states, and only rVV10 has long-range dispersion. Nothing relaxes, so it's more than a desorption energy.", "eV": {"r²SCAN": 7.35, "r²SCAN+rVV10": 7.67, "PBEsol": 7.84, "RPBE": 6.37}, "the_methods": "agree that it costs energy", "spread_eV": 1.47, "spread_%_of_r²SCAN's": 20.0, "moments_in_r²SCAN_μB": {"free TiO": 2, "the slab that is left": 0.0}}, "trials_in_r²SCAN": [{"kick_eV": 7.118, "outcome": "the Ti turned back", "after_fs": 298, "steps_calculated": 111, "highest_rise_of_the_group's_centre_Å": 3.2, "gained_by_changes_of_spin_state_eV": 0.06, "drift_of_the_total_energy_%_of_the_kick": 0.0}, {"kick_eV": 7.51, "outcome": "TiO leaves", "after_fs": 188, "steps_calculated": 73, "highest_rise_of_the_group's_centre_Å": 3.66, "kinetic_energy_along_the_normal_eV": 0.23, "binding_that_remains_eV": 0.21, "spare_eV": 0.03, "gained_by_changes_of_spin_state_eV": 0.04, "drift_of_the_total_energy_%_of_the_kick": -0.1}, {"kick_eV": 7.923, "outcome": "TiO leaves", "after_fs": 164, "steps_calculated": 64, "highest_rise_of_the_group's_centre_Å": 3.82, "kinetic_energy_along_the_normal_eV": 0.55, "binding_that_remains_eV": 0.2, "spare_eV": 0.39, "gained_by_changes_of_spin_state_eV": 0.05, "drift_of_the_total_energy_%_of_the_kick": -0.6}, {"kick_eV": 10.59, "outcome": "TiO leaves", "after_fs": 99, "steps_calculated": 44, "highest_rise_of_the_group's_centre_Å": 3.86, "kinetic_energy_along_the_normal_eV": 3.21, "binding_that_remains_eV": 0.19, "spare_eV": 3.02, "gained_by_changes_of_spin_state_eV": 0.12, "drift_of_the_total_energy_%_of_the_kick": -0.1}], "the_slowest_flight_that_left": {"about": "In r²SCAN, after the kick of 7.51 eV. The rise, the kinetic energy and the pull are along the normal, for the centre of mass of the kicked atoms with any ligands that hung on them, less any that have broken away. Their moment is that within the PAW spheres, which hold only part of it.", "columns": ["fs", "rise_Å", "kinetic_energy_eV", "the_cell's_potential_energy_eV", "pull_back_eV_per_Å", "moment_μB"], "rows": [[12.66, 0.59, 6.36, 1.1, 3.53, 0.0], [23.31, 1.02, 4.69, 2.62, 3.91, 0.59], [39.0, 1.54, 2.75, 4.34, 3.4, 0.82], [58.65, 2.02, 1.49, 5.61, 1.76, 1.01], [86.72, 2.54, 0.82, 6.36, 0.98, 1.09], [123.21, 3.03, 0.46, 6.51, 0.54, 1.13], [170.93, 3.52, 0.26, 6.78, 0.26, 1.13]], "hardest_pull_eV_per_Å": 4.26, "at_a_rise_of_Å": 0.85, "as_TiO_comes_clear": {"angle_from_the_normal_deg": 19, "kinetic_energy_of_its_sideways_motion_eV": 0.03, "kinetic_energy_of_its_rotation_and_vibration_eV": 0.0, "kinetic_energy_of_the_slab_eV": 0.54, "largest_move_of_an_atom_of_the_slab_Å": 0.2}}, "tests_of_the_method": {"The frozen removal energy in r²SCAN on a shifted 4×4 mesh": {"eV": 7.4, "difference_eV": 0.05, "difference_%": 0.7}, "The frozen removal energy in r²SCAN with harder or semicore PAW files at 600 eV": {"eV": 7.36, "difference_eV": 0.01, "difference_%": 0.1}}, "structure": {"about": "In Å, with atoms counted from 0.", "cell": [[8.449, 0.0, 0.0], [0.0, 8.449, 0.0], [0.0, 0.0, 22.5]], "symbols": ["Ti", "Ti", "Ti", "Ti", "Ti", "Ti", "Ti", "Ti", "N", "N", "N", "N", "N", "N", "N", "N", "Ti", "Ti", "Ti", "Ti", "Ti", "Ti", "Ti", "Ti", "N", "N", "N", "N", "N", "N", "N", "N", "Ti", "Ti", "Ti", "Ti", "Ti", "Ti", "Ti", "Ti", "N", "N", "N", "N", "N", "N", "N", "N", "Ti", "Ti", "Ti", "Ti", "Ti", "Ti", "Ti", "Ti", "N", "N", "N", "N", "N", "N", "N", "O", "O"], "positions": [[2.112, 4.224, 2.0], [4.224, 6.336, 2.0], [2.112, 0.0, 2.0], [4.224, 2.112, 2.0], [6.336, 4.224, 2.0], [0.0, 6.336, 2.0], [6.336, 0.0, 2.0], [0.0, 2.112, 2.0], [4.224, 4.224, 2.0], [6.336, 6.336, 2.0], [4.224, 0.0, 2.0], [6.336, 2.112, 2.0], [0.0, 4.224, 2.0], [2.112, 6.336, 2.0], [0.0, 0.0, 2.0], [2.112, 2.112, 2.0], [4.224, 4.224, 4.112], [6.336, 6.336, 4.112], [4.224, 0.0, 4.112], [6.336, 2.112, 4.112], [0.0, 4.224, 4.112], [2.112, 6.336, 4.112], [0.0, 0.0, 4.112], [2.112, 2.112, 4.112], [6.336, 4.224, 4.112], [0.0, 6.336, 4.112], [6.336, 0.0, 4.112], [0.0, 2.112, 4.112], [2.112, 4.224, 4.112], [4.224, 6.336, 4.112], [2.112, 0.0, 4.112], [4.224, 2.112, 4.112], [6.379, 4.224, 6.209], [-0.01, 6.269, 6.26], [6.335, 0.0, 6.317], [-0.01, 2.18, 6.26], [2.067, 4.224, 6.257], [4.236, 6.326, 6.297], [2.114, 0.0, 6.284], [4.236, 2.123, 6.297], [-0.006, 4.224, 6.247], [2.111, 6.339, 6.261], [0.004, 0.0, 6.279], [2.111, 2.109, 6.261], [4.22, 4.224, 6.284], [6.335, 6.332, 6.265], [4.222, 0.0, 6.268], [6.335, 2.116, 6.265], [0.04, 4.224, 8.885], [2.11, 6.361, 8.293], [0.037, 0.0, 8.294], [2.11, 2.087, 8.293], [4.145, 4.224, 8.298], [6.347, 6.442, 8.3], [4.197, 0.0, 8.311], [6.347, 2.007, 8.3], [4.241, 6.309, 8.465], [2.107, 0.0, 8.463], [4.241, 2.139, 8.465], [-0.008, 2.107, 8.392], [6.345, 0.0, 8.49], [-0.008, 6.341, 8.392], [2.131, 4.224, 8.414], [6.349, 4.224, 8.341], [-0.069, 4.222, 10.537]], "held_atoms": [0, 1, 2, 3, 4, 5, 6, 7, 8, 9, 10, 11, 12, 13, 14, 15, 16, 17, 18, 19, 20, 21, 22, 23, 24, 25, 26, 27, 28, 29, 30, 31], "kicked_atoms": [48, 64], "direction_of_the_kick": [0, 0, 1], "moves_of_over_0.2_Å_by_the_end_of_the_trial_at_7.51_eV": {"Ti 48": [0.35, 0.0, 3.67], "O 64": [0.57, 0.0, 3.65]}}, "run_times": ["r²SCAN relaxation in VASP (65 atoms): 1,278 s on 32 vCPUs (AMD EPYC).", "single point in VASP (r²SCAN), 9 runs (63 to 65 atoms): 172 to 861 s each on 32 vCPUs (AMD EPYC, Intel Xeon).", "single points of a free atom or molecule in VASP, in several spin states (r²SCAN), 5 runs (2 atoms): 159 to 509 s each on 16 vCPUs (AMD EPYC, Intel Xeon).", "a leg of a r²SCAN trajectory in VASP, 10 runs (65 atoms): 915 to 5,075 s each on 32 vCPUs (AMD EPYC, Intel Xeon).", "single points in VASP (r²SCAN, r²SCAN+rVV10, PBEsol, RPBE), 2 runs (63 to 65 atoms): 255 to 409 s each on 32 vCPUs (AMD EPYC, Intel Xeon).", "single points of a free atom or molecule in VASP, in several spin states (r²SCAN, r²SCAN+rVV10, PBEsol, RPBE) (2 atoms): 615 s on 16 vCPUs (AMD EPYC).", "r²SCAN single point in VASP, with Bader's charges by critic2 (65 atoms): 216 s on 32 vCPUs (AMD EPYC)."]}